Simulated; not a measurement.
{"formula": "Rb3NaBe2F8", "space_group": "P-3m1", "property": "quasiparticle band gap", "method": {"name": "G₀W₀ from r²SCAN, without phonons or spin–orbit coupling, but for the values that name the coupling", "program": "dft", "known_error": "In our tests on 11 crystals to which it gave over 7 eV, G₀W₀ from r²SCAN missed the measured band gap by 0.45 eV on average and by up to 0.9, and was too wide in all five oxides and too narrow in three of four fluorides."}, "notes": ["For the gap with spin–orbit coupling, each band edge is moved as the coupling moves it in r²SCAN.", "Excitons absorb light below this gap: in our calculations on halides by 0.1 eV in a network with a narrow gap, as in PbI₂, and by 0.5 to 2.3 eV where the gap is wide or the complexes are separate, as in NaCl, LiF and Cs₂TiBr₆.", "The DFT code gives the quasiparticle levels, and our own scripts extrapolate them in plane waves and k-points and interpolate them onto a denser mesh of k-points."], "values": {"band_gap_eV": 11.83, "gap_type": "indirect, but nearly direct", "valence_top_at": "K", "conduction_bottom_at": "Γ", "least_direct_gap_eV": 11.92, "least_direct_gap_at": "Γ", "numerical_error_eV": 0.15, "quasiparticle_weight_at_valence_top": 0.82, "quasiparticle_weight_at_conduction_bottom": 0.91, "gap_between_the_same_states_in_r²SCAN_eV": 7.77, "gap_between_the_same_states_with_bare_exchange_eV": 19.0, "band_gap_with_spin_orbit_eV": 11.83, "least_direct_gap_with_spin_orbit_eV": 11.9}, "structure": {"cell": {"a": 5.722, "c": 7.452}, "sites": [["Rb", "1a", 0, 0, 0], ["Rb", "2d", "1/3", "2/3", 0.3232], ["Na", "1b", 0, 0, 0.5], ["Be", "2d", "1/3", "2/3", 0.7585], ["F", "2d", "1/3", "2/3", 0.9617], ["F", "6i", 0.1857, 0.8143, 0.6816]], "relaxed_in": "r²SCAN", "starting_structure": "a measured one from the Crystallography Open Database"}, "ground_state": {"method": "r²SCAN", "program": "dft", "energy_above_hull_meV_per_atom": 0, "band_gap_eV": 7.77, "magnetic_order": "none"}, "notes_on_the_results": {"notes": ["On 36 k-points, with the screening and the empty bands cut off at 100 eV, G₀W₀'s gap is an unconverged 11.07 eV. Extrapolating the mesh, from 18 and 36 points, changes that by −0.01 eV. Extrapolating the basis, by runs with harder PAW files and cutoffs of up to 260 eV on a coarser mesh, and by a remainder that is fitted to higher cutoffs in small cells, changes it by +0.77 eV. The numerical error is about ±0.15 eV, mostly from the basis.", "Leaving out phonons usually makes so wide a gap wider than the real one, but G₀W₀ itself can fall short here, and the two errors then partly cancel: against measured gaps with the phonons' narrowing removed, G₀W₀ from r²SCAN was 0.3 eV too narrow in MgO and 0.9 in LiF.", "Spin–orbit coupling changes r²SCAN's gap by under 0.02 eV."]}, "run_times": {"this_property": ["G₀W₀@r²SCAN quasiparticle energies with their ground state, 5 runs (14 atoms): from 10 s (9 k-points, 528 bands, 100 eV screening cutoff) to 44 s (9 k-points, 1,067 bands, 165 eV screening cutoff) on 4 vCPUs (AMD EPYC), summing to 2.1 min.", "G₀W₀@r²SCAN quasiparticle energies with their ground state (14 atoms, 9 k-points, 2,061 bands, 260 eV screening cutoff): 49 s on 16 vCPUs (AMD EPYC).", "r²SCAN single point with band energies (14 atoms, 48 k-points, bands at 7 k-points): 5 s on 4 vCPUs (AMD EPYC).", "r²SCAN+SOC single point with band energies (14 atoms, 48 k-points, with a search for the band edges over many further k-points): 7 s on 16 vCPUs (AMD EPYC).", "Together these used 24 vCPU-minutes."]}}